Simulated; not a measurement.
{"film": "hydrogenated amorphous silicon carbonitride (SiCN:H) with 21% H", "guest": "Y", "charge": "+1", "method": "Plane-wave PAW DFT in our DFT code, at Γ, in fixed periodic cells with one added atom of the guest. Many starts were proposed by a learned potential, and r²SCAN found every structure here, with a cutoff of 330 eV, coarse grids and a held total spin. Energies are single points at those structures, with a free spin and the program's search for lower electronic states, in r²SCAN, r²SCAN+rVV10 and PBEsol at 570 eV, and in HSE06 and DD-PBE0 at 510 eV. (The cutoffs are smooth, and the program's warnings quote their upper ends, 10% higher.) Another method may prefer another site, spin or path than r²SCAN's. DD-PBE0 is PBE0 with 1/ε∞ of exact exchange, here 0.23. A full shell with a wide gap was tested for a magnetic state only in r²SCAN. There is no spin–orbit coupling, and no thermal or zero-point term. A cell's highest filled and lowest empty Kohn–Sham levels are given where they lie at the guest, shifted for its images, which can put them outside the gap.", "cells": "The film is modelled by 5 periodic cells, with no surface, which were chosen from 12 for a low energy and a wide gap. Each was built from chosen groups, with no dangling bond, by Wooten, Winer and Weaire's bond switching on our own rough springs, at a chosen 2.35 g/cm³, so its chemistry is assumed, and a deposited film has more defects. The learned potential PET-MAD-S 1.6 then relaxed each, with or without a brief anneal, and kept whichever of 60 or more local disturbances lowered it, and r²SCAN+rVV10 relaxed it to zero stress. This record uses 2 of them. Once relaxed, the first has one twofold N.", "check_against_measurements": "This film and charge haven't been checked. In the method's main check, which it missed, singly charged ions' barriers in SiO₂ and As₂Se₃ were about a quarter too low. Six looser comparisons were from 56% too low to 31% too high, and four disputed or doubtful measurements were missed by factors of 2 to 9.", "known_errors": "Cells' barriers scatter by a median 21% of their mean. A missed chain leaves a barrier too high, and a missed site too low. Searched twice as hard from another seed, 11 barriers under 2.8 eV moved by a mean of 7% (37% at worst). Higher ones are usually too high: 11 moved by a mean of 12% (39% at worst), mostly downwards. The RPA, at r²SCAN's structures, differed from 113 full shells' barriers by a mean of 4%, and VASP's r²SCAN from 14 barriers by 1%. In cells four times as large, 9 barriers at charge +1 moved by a mean of 1.4%, and 3 other saddles weren't found again. Real films have rarer and deeper traps, and other defects, than a few small cells do.", "film_alone": {"atoms_in_a_cell": {"Si": 46, "N": 32, "C": 26, "H": 28}, "density_g_per_cm3": 2.51, "r²SCAN_permittivity_at_Γ_as_a_median_of_three_cells": {"static": 7.48, "optical": 4.29}, "gap_at_Γ_eV": {"r²SCAN": 3.16, "r²SCAN+rVV10": 3.14, "PBEsol": 2.68, "HSE06": 3.91, "DD-PBE0": 4.5}, "flaws_summed_over_these_cells": {"N with 2 bonds": 1, "C with 5 bonds": 1, "Si with 5 bonds": 1, "N with 4 bonds": 1}}, "definitions": "A cell's barrier is the highest top on the lowest chain of hops found that takes the guest from its lowest site to a site at least 10 Å away, and counts from the lowest site. The search, in r²SCAN, pulled the guest from the low sites in many directions, ran elastic bands between some of them, converged the saddles that mattered, and relaxed to both sides of each. The other methods were run only at the first site and r²SCAN's one or two highest tops, so they can miss their own highest. It's that atom's own barrier, with no field and no other defect. The charge is the whole cell's, and the barrier has no correction for its images. The film's strain energy is that of its atoms as they stand, with the guest taken away, over the untouched film. Its lasting change compares the last site with the first, each emptied and relaxed. Two of the film's atoms count as bonded up to 0.33 Å over their covalent radii's sum, unless both are Si, Ge, B or P and they share two or more N, O or C neighbours. A bond is listed as broken or made only if their distance also changes by over 0.5 Å, and a metal's contacts with metals, Si or Ge aren't listed.", "this_charge's_mean_energy_over_the_stablest_at_mid-gap_eV": {"HSE06": 0.0}, "methods_spread_percent_of_r²SCAN's": 5, "methods_agree_on_the_cells'_order": true, "by_cell": {"cell 1": {"search": "14 paths that a learned potential proposed, 499 pulls (189 of them drawing together atoms of the film that had lost a bond) and 14 bands met 172 sites and 72 converged saddles, in 23,651 force calls, of which the last 7,392 gained little or nothing.", "r²SCAN": {"lowest_site": {"film's_bonds_changed": {"broken": {"Si–N": 2, "Si–C": 1}, "made": {"Si–C": 1, "Si–N": 2}}, "neighbours_Å": "H 2.08, N 2.24, H 2.31, N 2.32, N 2.42, N 2.76, N 2.93", "cell's_moment_μB": 0, "lowest_empty_level": {"over_the_film's_valence_edge_eV": 2.38, "share_on_the_guest": 0.37}, "film's_strain_energy_eV": 3.64, "atoms_within_3.6_Å_of_the_guest_xyz": "H -0.96 -0.17 -1.84; N 0.13 -2.22 -0.29; H -2.03 -1.07 0.22; N 1.14 1.65 -1.17; N -0.13 -0.92 2.23; H 0.89 -0.94 2.26; N 1.84 1.43 1.48; Si 1.17 2.56 0.27; H -0.52 -1.74 -2.28; Si -1.52 -2.50 0.07; N -0.43 2.66 1.14; H 2.74 1.06 1.20; H -1.20 2.94 0.53; H -2.41 1.71 -1.53; Si -0.96 0.63 -3.31"}, "highest_top": {"distance_from_the_lowest_site_Å": 9.1, "film's_bonds_changed_since_then": {"broken": {"Si–C": 1, "Si–Si": 1, "Si–N": 4}, "made": {"Si–N": 5}}, "neighbours_Å": "H 1.98, N 2.08, H 2.21, H 2.29, N 2.68, Si 2.71, N 2.84", "cell's_moment_μB": 0, "lowest_empty_level": {"over_the_film's_valence_edge_eV": 1.96, "share_on_the_guest": 0.37}, "film's_strain_energy_eV": 4.09, "atoms_within_3.6_Å_of_the_guest_xyz": "H -0.01 1.28 -1.51; N -1.84 0.59 0.77; H 1.77 -0.55 1.21; H -1.29 -1.58 1.06; C 1.86 -1.45 0.58; N 1.80 1.95 0.37; Si 0.51 -2.65 -0.31; Si 0.53 2.54 -0.88; H 1.28 0.46 -2.47; Si -1.20 1.90 1.72; N 0.19 -2.10 -1.91; C -1.07 -2.59 0.68; N -0.51 2.88 0.43; N -0.16 1.21 3.03; H 2.17 -2.19 1.32; H -1.67 2.56 -1.67; Si -1.28 -1.77 -2.81; H -0.87 -3.09 1.63"}, "hops": [{"top_eV": 1.08, "neighbours_at_the_top_Å": "H 1.97, N 2.19, N 2.24, C 2.60", "next_site_eV": 0.8, "neighbours_there_Å": "H 1.98, N 2.16, N 2.34, C 2.41", "guest_moves_Å": 1.8, "film's_largest_move_Å": 0.8, "lesser_sites_passed": 1}, {"top_eV": 2.74, "neighbours_at_the_top_Å": "N 2.25, C 2.40, N 2.47, N 2.56, Si 2.73, N 2.85, Si 3.14, N 3.18", "next_site_eV": 0.94, "neighbours_there_Å": "H 2.27, N 2.44, N 2.46, N 2.51, N 2.52, C 2.60, N 2.63, N 2.79, C 2.93", "guest_moves_Å": 3.9, "film's_largest_move_Å": 1.5, "lesser_sites_passed": 1}, {"top_eV": 2.42, "neighbours_at_the_top_Å": "H 2.17, N 2.38, N 2.44, N 2.46, N 2.50, N 2.52, C 2.73, N 2.92, C 2.92, Si 2.99", "next_site_eV": 1.34, "neighbours_there_Å": "H 2.10, N 2.25, H 2.34, N 2.35, N 2.48, N 2.58, N 2.85, N 3.02, C 3.15", "guest_moves_Å": 0.7, "film's_largest_move_Å": 1.5, "lesser_sites_passed": 1}, {"top_eV": 2.41, "neighbours_at_the_top_Å": "H 1.95, H 2.09, N 2.12, N 2.34, N 2.59, H 2.59, N 3.01, C 3.09", "next_site_eV": 1.84, "neighbours_there_Å": "H 2.02, H 2.07, N 2.11, H 2.18, N 2.52, N 2.68, N 2.71, C 2.71, Si 2.87", "guest_moves_Å": 2.1, "film's_largest_move_Å": 0.9, "lesser_sites_passed": 1}, {"neighbours_at_the_top_Å": "H 1.98, N 2.08, H 2.21, H 2.29, N 2.68, Si 2.71, N 2.84", "next_site_eV": 2.39, "neighbours_there_Å": "H 2.14, N 2.29, N 2.30, H 2.37, C 2.39, H 2.62, H 2.63, N 2.92", "guest_moves_Å": 4.0, "film's_largest_move_Å": 1.4, "lesser_sites_passed": 1}, {"top_eV": 3.89, "neighbours_at_the_top_Å": "H 2.07, H 2.18, C 2.22, N 2.32, H 2.33, H 2.72, N 3.02", "next_site_eV": 3.46, "neighbours_there_Å": "H 2.04, H 2.25, N 2.28, C 2.49, H 2.54, H 2.54, H 2.74", "guest_moves_Å": 2.9, "film's_largest_move_Å": 1.9}], "film's_bonds_changed_at_the_end": {"broken": {"Si–Si": 1, "Si–N": 4, "Si–C": 1}, "made": {"Si–N": 4}}, "lasting_change_in_the_film_eV": 0.35}}, "cell 2": {"search": "9 paths that a learned potential proposed, 560 pulls (147 of them drawing together atoms of the film that had lost a bond) and 15 bands met 195 sites and 72 converged saddles, in 23,164 force calls, of which the last 7,620 gained little or nothing.", "r²SCAN": {"lowest_site": {"film's_bonds_changed": {"broken": {"Si–N": 2, "Si–C": 2, "N–H": 1}, "made": {"Si–H": 1, "Si–N": 1}}, "neighbours_Å": "H 2.17, N 2.21, H 2.21, H 2.23, C 2.47, H 2.64, H 2.77, C 2.77, N 2.87", "guest's_Bader_charge_e": 2.03, "cell's_moment_μB": 0, "film's_strain_energy_eV": 3.67, "atoms_within_3.6_Å_of_the_guest_xyz": "H -2.15 0.09 -0.29; N 1.25 -0.39 1.78; H 1.67 1.38 0.42; H -0.71 -1.87 -1.00; C -1.69 -1.25 1.29; H -0.72 -0.29 -2.53; H -1.42 1.10 2.10; C 1.87 -1.99 -0.49; N -1.11 2.61 -0.48; C -0.55 1.76 2.22; Si -1.33 -2.59 0.18; C -2.72 0.52 -1.11; Si 2.43 -1.47 1.22; Si 0.64 0.59 3.00; H -2.84 -0.24 -1.87; Si -1.08 3.12 1.21; Si 2.49 -1.53 -2.07"}, "highest_top": {"distance_from_the_lowest_site_Å": 7.2, "film's_bonds_changed_since_then": {"broken": {"Si–N": 1, "Si–C": 1}, "made": {"Si–N": 2, "Si–C": 1}}, "neighbours_Å": "H 2.06, C 2.17, H 2.29, N 2.31, Si 2.63, H 2.72, N 2.96", "guest's_Bader_charge_e": 1.97, "cell's_moment_μB": 0, "lowest_empty_level": {"over_the_film's_valence_edge_eV": 1.77, "share_on_the_guest": 0.43}, "film's_strain_energy_eV": 3.45, "atoms_within_3.6_Å_of_the_guest_xyz": "H -0.48 1.74 1.00; C 1.28 0.31 -1.73; H 0.78 0.78 2.00; N -1.53 -0.40 -1.69; C 0.11 1.66 1.92; Si 0.01 -0.98 -2.44; H -1.27 -0.42 2.37; N -1.00 2.28 -1.61; Si 2.41 1.75 -1.10; N 0.08 -2.59 -1.95; N 2.55 1.96 0.66; Si -2.02 1.17 -2.45; Si -1.25 0.97 3.01; H -0.81 -2.98 -1.63; Si 1.27 3.04 1.30"}, "hops": [{"top_eV": 3.18, "neighbours_at_the_top_Å": "H 2.17, N 2.26, N 2.44, H 2.47, C 2.61, H 2.76, Si 2.93", "next_site_eV": 1.7, "neighbours_there_Å": "N 2.18, H 2.23, H 2.27, N 2.29, H 2.34, Si 2.72, N 2.94", "guest_moves_Å": 2.9, "film's_largest_move_Å": 3.3, "lesser_sites_passed": 7}, {"top_eV": 2.75, "neighbours_at_the_top_Å": "N 2.21, H 2.23, N 2.28, H 2.35, H 2.40, N 2.62, Si 2.71", "next_site_eV": 0.39, "neighbours_there_Å": "H 2.07, N 2.18, N 2.24, H 2.25, H 2.34, H 2.43, N 2.64", "guest_moves_Å": 0.3, "film's_largest_move_Å": 2.0}, {"top_eV": 2.45, "neighbours_at_the_top_Å": "N 2.07, H 2.24, H 2.31, H 2.51, N 3.15, C 3.25", "next_site_eV": 1.4, "neighbours_there_Å": "N 2.15, H 2.31, C 2.31, H 2.44, H 2.54, N 2.70, H 2.71", "guest_moves_Å": 4.0, "film's_largest_move_Å": 0.5, "lesser_sites_passed": 1}, {"top_eV": 2.38, "neighbours_at_the_top_Å": "N 2.19, C 2.23, H 2.32, H 2.46, H 2.54, N 2.70, H 2.80, N 3.05", "next_site_eV": 0.8, "neighbours_there_Å": "N 2.19, C 2.22, H 2.31, H 2.43, H 2.52, N 2.74, N 2.97", "guest_moves_Å": 0.2, "film's_largest_move_Å": 1.2}, {"top_eV": 3.58, "neighbours_at_the_top_Å": "H 2.06, C 2.17, H 2.29, N 2.31, Si 2.63, H 2.72, N 2.96", "next_site_eV": 2.35, "neighbours_there_Å": "H 2.24, N 2.29, N 2.44, N 2.50, H 2.55, N 2.67, N 2.85, C 2.97", "guest_moves_Å": 3.8, "film's_largest_move_Å": 1.3, "lesser_sites_passed": 1}, {"top_eV": 3.53, "neighbours_at_the_top_Å": "N 2.15, H 2.17, N 2.25, N 2.82, N 3.03", "next_site_eV": 2.74, "neighbours_there_Å": "H 2.19, N 2.38, N 2.47, C 2.50, N 2.51, N 2.90", "guest_moves_Å": 4.5, "film's_largest_move_Å": 1.2, "lesser_sites_passed": 3}], "film's_bonds_changed_at_the_end": {"broken": {"Si–N": 2}, "made": {"Si–N": 2, "Si–C": 1}}, "lasting_change_in_the_film_eV": -0.54}}}, "doubts": ["Some of these results are doubtful; see the notes after them."], "notes_on_the_results": {"doubts": ["At the lowest site in cell 1, the guest binds to or undoes a flaw of the cell's own (C with 5 bonds, N with 2 bonds), which may hold some of the charge, and may be rarer in a real film.", "At the lowest site in cell 2, the guest binds to or undoes a flaw of the cell's own (N with 4 bonds), which may hold some of the charge, and may be rarer in a real film."]}, "run_times": ["further relaxations at one charge, in r²SCAN at the searches' cutoff, in our DFT code, 2 runs (133 atoms): 986 to 3,150 s each on 8 vCPUs (Intel Xeon).", "a stretch of the search for hops, in r²SCAN at the searches' cutoff, in our DFT code, 8 runs (133 atoms): 2,222 to 7,459 s each on 16 vCPUs (AMD EPYC 9755, Intel Xeon, Intel Xeon 6975P-C).", "searches for saddles and their ends with a learned potential, and not DFT, 4 runs (133 atoms): 341 to 376 s each on one shared H100.", "saddles from proposed paths, in r²SCAN at the searches' cutoff, in our DFT code, 2 runs (133 atoms): 6,719 to 16,586 s each on 8 vCPUs (AMD EPYC, Intel Xeon).", "bands that could complete a lower chain, in r²SCAN at the searches' cutoff, in our DFT code, 3 runs (133 atoms): 35 to 57 s each on one H100.", "a stretch of the search for hops, in r²SCAN at the searches' cutoff, in our DFT code (133 atoms): 772 s on one H100.", "single points in r²SCAN, with the search for lower states, in our DFT code, 8 runs (132 to 133 atoms): 112 to 640 s each on 8 vCPUs (AMD EPYC 9755).", "single points in r²SCAN, then r²SCAN+rVV10, then PBEsol, with the search for lower states, in our DFT code, 5 runs (133 atoms): 127 to 231 s each on 8 vCPUs (AMD EPYC 9755).", "single points in HSE06, then DD-PBE0, with the search for lower states, in our DFT code, 5 runs (133 atoms): 26 to 36 s each on one H100.", "relaxations of the film with the guest taken out, in r²SCAN at the searches' cutoff, in our DFT code, 2 runs (132 atoms): 199 to 341 s each on 4 vCPUs (AMD EPYC 9755)."]}